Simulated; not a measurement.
{"formula": "Mg5FeO6", "space_group": "C2/m", "property": "altermagnetism and spin splitting", "method": {"name": "r²SCAN+U (U = 2.5 eV on Fe)", "program": "dft", "known_error": "Its classing of a given order agreed with a second analysis for all 137 antiferromagnets in our tests, so it is as sure as the calculated order and structure."}, "notes": ["The remaining notes are on the crystal's structure and ground state.", "In our tests on oxides, the gap in r²SCAN with a U missed measured ones by 0.5 eV on average, and was about as often too wide as too narrow.", "r²SCAN+U can choose the wrong magnetic order, or give one to a crystal that really has none."], "caution": "The crystal's structure or ground state is in some doubt; see the notes after the results.", "values": {"is_altermagnet": false, "largest_spin_moment_within_a_sphere_μB": 3.46}, "structure": {"cell": {"a": 5.19, "b": 8.976, "c": 5.189, "beta": 110.05}, "sites": [["Mg", "2a", 0, 0, 0], ["Mg", "4g", 0, 0.3347, 0], ["Mg", "4h", 0, 0.1653, 0.5], ["Fe", "2d", 0, 0.5, 0.5], ["O", "4i", 0.2426, 0, 0.7577], ["O", "8j", 0.2484, 0.1701, 0.2491]], "relaxed_in": "r²SCAN+U (U = 2.5 eV on Fe)", "starting_structure": "a calculated one from the Alexandria database"}, "ground_state": {"method": "r²SCAN+U", "program": "dft", "energy_above_hull_meV_per_atom": 10, "magnetic_order": "antiferromagnetic"}, "notes_on_the_results": {"notes": ["In the calculated order, spins are opposed in 1/4 of the Fe–Fe pairs at 5.19 Å and in all at 5.95 Å. The real crystal's pattern can be another.", "It isn't an altermagnet, since a translation takes one spin's atoms to the other's, which makes the two spins' bands the same at every k-point. None of the orders that were searched is one.", "The remaining notes are on the crystal's structure and ground state.", "The lowest calculated mixture of competing phases rests on the fitted energy of Fe, with which that metal's compounds are usually off by 0.1 eV for each of its atoms, and seldom by over 0.3. Alloys and other metal-rich compounds of Fe are left out in r²SCAN+U, and one of them might lower the mixture."]}}